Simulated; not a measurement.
{"material": "amorphous SiO₂/largely crystalline HfO₂ with an oxide layer of Gd, at 10.9×10¹⁴ cations/cm²", "family": "thinner and thicker dipole layers between amorphous silica and largely crystalline hafnia", "design": {"dopant": "Gd", "codopant": null, "share": 50, "cations": 12}, "added_cations_1e14_per_cm2": {"Gd": 10.88}, "method": "Learned potentials made this structure. NEP89 quenched the two films, and PET-MAD relaxed them, and then, with every mass set to 25 u, melted the middle of the stack at 5000 K, held it at 3200 K for 4.5 ps, cooled it to 1400 K in 9 ps and then to 100 K, and relaxed it. r²SCAN in VASP at 420 eV (PAW, Γ point, dipole correction) then relaxed it for up to 12 steps, towards 0.12 eV/Å. Atoms tagged 0 stayed where the potentials put them, and those tagged 2 moved as one body. A threshold shift is the vacuum step of a blank, which is the same stack with a layer of HfO₂, less this stack's. The learned potential is poor for open 4f shells, so it melted Y in place of Gd, and only the DFT relaxation tells the two apart. There Gd is trivalent, with its 4f electrons held in the core, so their levels are left out of the gap. Our DFT code has no PAW file of Eu, Gd or Yb with 4f in the core, so VASP calculated these cells. The undoped ones are our DFT code's. The blank's layer has as many cations as this one. What HSE06 adds to the blank is taken from a blank with eight. No cell was tested for whether bonds still join the silica to the hafnia.", "check_against_measurements": "At this dose the method failed its check. With La, Al and Y, mean shifts from the blank were 0.37 V off, where predicting no shift gives 0.29, though the three came out in the measured order. From the stack with no layer, which wasn't the check's zero, they were 0.20 V off. The measured values were interpolated or scaled from other doses, and the other elements and quantities are unchecked at this one. Measured with Gd alone, in other stacks: about −0.35 V from a cap of unknown dose, though +0.11 V without the gate's silicon overlayer (Caraveo-Frescas et al., Applied Physics Letters, 2012).", "limits": "There is no silicon channel, gate metal or fixed charge, and the layer was put at the interface by hand. The potentials have no explicit long-range electrostatics. PET-MAD's energies favour large dipoles more than r²SCAN's do, so it probably exaggerates differences between layers. The slab's free faces can set its gap. The melt's height is fixed by an assumed volume for each oxide, which the added thickness mostly repeats.", "note": "This is one small glass. Its step scatters from glass to glass by 0.6 to 1.2 V, depending on the layer, so only the mean of many is a prediction. A state's shares are of its weight inside VASP's PAW spheres, and another division would give other shares.", "zero_of_the_shifts": "The blank only adds HfO₂ to HfO₂, which should shift nothing, yet its vacuum step lies 0.41 ± 0.05 V from that of the stack with no layer, for an unknown cause. So the zero of these shifts is unsure by about that much, and those from the blank were mostly more negative than the measured ones.", "threshold_shift_of_all_cells_V": {"mean": -0.701, "standard_error": 0.078, "cells": 128, "mean_from_the_stack_with_no_layer": -0.291}, "r2SCAN": {"vacuum_step_hafnia_less_silica_eV": -0.933, "slab_gap_eV": 4.138, "highest_filled_state_shares": {"O": 0.92, "Si": 0.0, "Hf": 0.02, "Gd": 0.06}, "lowest_empty_state_shares": {"O": 0.18, "Si": 0.02, "Hf": 0.54, "Gd": 0.26}, "threshold_shift_V": -0.843, "largest_force_left_eV_per_angstrom": 0.203, "dopants": {"Gd": {"effective_coordination_number": 5.5, "oxygen_bond_angstrom": 2.32, "share_of_its_oxygens_on_Si": 0.39, "share_of_its_oxygens_on_Hf": 0.61}}, "Si_O_Si_bridges": 41, "oxygens_on_one_Si": 14, "O_O_bonds": 0}, "structure_from_the_learned_potentials": {"cell_angstrom": [10.5, 10.5, 31.0], "elements": "O Si O Si O O O O O O Si O Si O O O O Si O Si O O O Si O O Si O O O O Si Si Si O O Si O Si O O O O O O O Si Si Si O Si O Si Si O Si O O O O Si O Si Si O O O O O O Si O O Hf O O O O O O O Hf O O Hf O O Hf Hf Hf Hf O O O O O Hf O O O O O Hf O Hf Hf Hf O Hf O Hf Hf O O O Hf O Hf Hf O O O O Hf O O O O O O Hf O O Hf O O Hf O O Hf Hf O O O Gd O O O Gd O O O O Gd O Gd Gd O O Gd O O Gd O O Gd Gd O Gd O O Gd O Gd", "tags": "100011000101101101011011100110011111000111001110001001111000010000000100112112122211122211122211212112212121122112112112212212222112221121122211111111111111111111111111111111", "positions_angstrom": [[1.68, 3.383, 10.379], [8.499, 0.38, 6.661], [6.005, 5.307, 8.253], [9.253, 5.872, 7.196], [6.303, 0.805, 12.956], [6.939, 3.708, 10.175], [2.183, 1.842, 8.442], [8.112, 10.235, 8.104], [0.698, 2.908, 6.522], [6.281, 8.837, 9.272], [9.8, 2.844, 7.369], [9.165, 5.077, 10.564], [1.04, 2.093, 9.566], [5.594, 0.103, 7.635], [5.332, 4.29, 14.462], [8.983, 2.394, 11.176], [1.512, 9.627, 8.11], [6.216, 7.965, 10.612], [10.091, 1.973, 8.705], [8.9, 6.626, 10.091], [4.306, 4.02, 9.927], [7.318, 10.379, 5.649], [6.55, 0.722, 10.193], [3.022, 4.202, 10.903], [6.352, 9.072, 11.83], [7.854, 5.862, 6.364], [1.434, 7.113, 6.347], [9.198, 10.212, 11.897], [2.666, 8.335, 10.1], [1.994, 0.681, 6.081], [9.397, 4.352, 7.735], [9.672, 8.63, 12.238], [9.903, 1.208, 11.8], [3.789, 4.275, 13.925], [8.661, 7.92, 13.279], [4.869, 7.106, 10.817], [5.011, 2.874, 6.446], [5.503, 6.865, 6.146], [4.252, 7.87, 6.154], [7.384, 6.878, 10.592], [0.619, 8.756, 12.924], [0.742, 0.971, 10.748], [9.069, 6.907, 8.46], [4.816, 9.271, 5.438], [9.807, 7.744, 10.856], [2.63, 5.788, 10.991], [9.646, 7.001, 17.473], [2.5, 8.381, 8.502], [2.096, 2.129, 6.837], [8.59, 2.023, 6.639], [3.306, 7.254, 11.201], [5.71, 4.23, 5.865], [5.738, 3.947, 9.13], [8.214, 3.872, 11.206], [7.806, 4.148, 12.736], [5.789, 0.154, 11.56], [0.066, 1.657, 13.164], [1.685, 7.072, 7.966], [0.053, 6.23, 6.228], [9.991, 10.393, 6.355], [1.025, 9.971, 6.58], [2.894, 7.69, 15.826], [6.66, 10.376, 8.817], [6.28, 5.552, 6.652], [3.852, 8.416, 7.621], [5.303, 1.534, 5.564], [3.381, 3.003, 6.412], [5.571, 2.79, 7.991], [1.128, 8.597, 5.752], [5.151, 9.01, 14.776], [5.718, 0.02, 6.012], [2.946, 6.941, 5.661], [4.699, 5.854, 16.854], [6.347, 1.306, 21.385], [6.392, 9.273, 23.742], [1.412, 2.779, 20.865], [8.174, 0.114, 21.853], [6.389, 4.026, 23.744], [6.453, 10.24, 19.932], [8.142, 3.7, 25.554], [8.142, 8.951, 25.555], [4.64, 5.14, 24.037], [8.864, 3.391, 15.307], [9.73, 2.926, 18.713], [9.711, 6.444, 21.432], [9.89, 9.274, 23.739], [1.148, 1.258, 25.502], [8.14, 10.389, 24.029], [4.671, 6.952, 15.153], [1.964, 1.038, 17.729], [6.364, 6.249, 21.414], [9.894, 1.299, 23.548], [4.642, 1.258, 25.501], [2.888, 4.027, 23.744], [4.614, 5.264, 21.928], [1.21, 0.239, 21.864], [4.642, 10.388, 24.03], [5.306, 1.902, 15.501], [1.139, 3.698, 25.562], [0.543, 1.637, 16.457], [3.419, 5.874, 13.945], [6.391, 6.55, 23.552], [2.89, 7.804, 25.134], [1.418, 9.541, 18.202], [2.89, 2.551, 25.129], [4.552, 9.322, 20.122], [9.891, 2.553, 25.13], [1.16, 5.716, 21.81], [1.113, 9.595, 20.177], [1.136, 8.951, 25.556], [1.141, 5.138, 24.036], [8.383, 9.309, 20.162], [7.833, 7.678, 21.154], [2.893, 1.304, 23.542], [6.631, 5.545, 19.537], [3.064, 6.444, 21.322], [4.636, 3.698, 25.558], [2.98, 1.642, 21.417], [4.254, 0.29, 15.084], [9.894, 4.023, 23.743], [8.134, 1.261, 25.499], [9.858, 0.187, 19.723], [1.147, 6.51, 25.506], [1.14, 10.39, 24.029], [4.834, 8.286, 18.44], [2.895, 6.554, 23.55], [2.889, 9.278, 23.747], [9.89, 6.55, 23.552], [8.143, 6.51, 25.507], [4.617, 0.027, 21.899], [8.051, 4.006, 19.172], [6.389, 1.3, 23.543], [4.642, 8.948, 25.555], [6.392, 7.802, 25.134], [8.642, 8.113, 18.314], [8.091, 5.263, 22.0], [9.891, 7.806, 25.131], [2.858, 5.707, 19.508], [4.75, 2.447, 21.039], [6.389, 2.553, 25.127], [8.143, 5.14, 24.034], [4.641, 6.507, 25.511], [9.66, 5.174, 19.952], [10.228, 8.27, 20.73], [6.999, 2.543, 14.189], [4.225, 0.148, 11.332], [7.871, 0.62, 15.296], [0.589, 6.564, 18.114], [8.716, 5.706, 14.854], [3.49, 0.333, 16.855], [9.94, 7.357, 15.894], [8.561, 5.72, 17.343], [0.298, 5.24, 14.258], [1.128, 4.319, 19.226], [2.895, 3.526, 15.062], [8.822, 1.868, 16.864], [6.552, 6.882, 17.75], [2.639, 8.254, 20.361], [3.423, 3.71, 12.417], [2.307, 10.116, 12.12], [6.752, 7.056, 15.444], [2.942, 0.395, 19.801], [7.261, 9.363, 14.199], [2.675, 2.929, 18.026], [6.993, 3.166, 17.707], [9.859, 1.778, 21.241], [2.665, 7.479, 17.994], [2.771, 0.541, 13.923], [1.398, 7.118, 14.3], [3.023, 7.998, 12.581], [7.752, 2.626, 20.699], [0.66, 3.044, 14.677], [4.925, 7.706, 21.226], [4.563, 3.511, 16.797]]}, "structure_after_r2SCAN": {"cell_angstrom": [10.5, 10.5, 31.0], "elements": "O Si O Si O O O O O O Si O Si O O O O Si O Si O O O Si O O Si O O O O Si Si Si O O Si O Si O O O O O O O Si Si Si O Si O Si Si O Si O O O O Si O Si Si O O O O O O Si O O Hf O O O O O O O Hf O O Hf O O Hf Hf Hf Hf O O O O O Hf O O O O O Hf O Hf Hf Hf O Hf O Hf Hf O O O Hf O Hf Hf O O O O Hf O O O O O O Hf O O Hf O O Hf O O Hf Hf O O O Gd O O O Gd O O O O Gd O Gd Gd O O Gd O O Gd O O Gd Gd O Gd O O Gd O Gd", "tags": "100011000101101101011011100110011111000111001110001001111000010000000100112112122211122211122211212112212121122112112112212212222112221121122211111111111111111111111111111111", "positions_angstrom": [[1.646, 3.46, 10.306], [8.499, 0.38, 6.661], [6.005, 5.307, 8.253], [9.253, 5.872, 7.196], [6.119, 0.879, 12.933], [6.938, 3.736, 10.179], [2.183, 1.842, 8.442], [8.112, 10.235, 8.104], [0.698, 2.908, 6.522], [6.288, 8.835, 9.267], [9.8, 2.844, 7.369], [9.218, 5.09, 10.484], [1.036, 2.134, 9.541], [5.594, 0.103, 7.635], [5.436, 4.358, 14.18], [8.956, 2.43, 11.167], [1.512, 9.627, 8.11], [6.247, 7.978, 10.618], [10.091, 1.973, 8.705], [8.93, 6.645, 10.065], [4.293, 4.051, 9.888], [7.318, 10.379, 5.649], [6.581, 0.743, 10.181], [2.997, 4.26, 10.841], [6.37, 9.114, 11.813], [7.854, 5.862, 6.364], [1.434, 7.113, 6.347], [9.126, 10.23, 11.747], [2.697, 8.351, 10.084], [1.994, 0.681, 6.081], [9.397, 4.352, 7.735], [9.682, 8.675, 12.074], [9.867, 1.207, 11.726], [3.865, 4.356, 13.785], [8.705, 7.88, 13.069], [4.908, 7.111, 10.848], [5.011, 2.874, 6.446], [5.503, 6.865, 6.146], [4.252, 7.87, 6.154], [7.428, 6.903, 10.606], [0.615, 8.88, 12.757], [0.726, 1.016, 10.702], [9.069, 6.907, 8.46], [4.816, 9.271, 5.438], [9.886, 7.777, 10.722], [2.631, 5.85, 10.943], [9.648, 7.162, 17.139], [2.5, 8.381, 8.502], [2.096, 2.129, 6.837], [8.59, 2.023, 6.639], [3.338, 7.3, 11.195], [5.71, 4.23, 5.865], [5.738, 3.947, 9.13], [8.247, 3.935, 11.154], [7.904, 4.309, 12.674], [5.76, 0.172, 11.512], [0.036, 1.572, 13.102], [1.685, 7.072, 7.966], [0.053, 6.23, 6.228], [9.991, 10.393, 6.355], [1.025, 9.971, 6.58], [2.883, 7.863, 15.501], [6.66, 10.376, 8.817], [6.28, 5.552, 6.652], [3.852, 8.416, 7.621], [5.303, 1.534, 5.564], [3.381, 3.003, 6.412], [5.571, 2.79, 7.991], [1.128, 8.597, 5.752], [5.141, 9.178, 14.529], [5.718, 0.02, 6.012], [2.946, 6.941, 5.661], [4.7, 6.103, 16.531], [6.366, 1.53, 20.985], [6.412, 9.518, 23.327], [1.471, 3.01, 20.554], [8.191, 0.323, 21.451], [6.409, 4.271, 23.328], [6.468, 10.461, 19.556], [8.162, 3.945, 25.139], [8.162, 9.196, 25.14], [4.66, 5.385, 23.622], [8.986, 3.407, 15.158], [9.773, 3.109, 18.561], [9.718, 6.684, 21.033], [9.91, 9.519, 23.324], [1.168, 1.503, 25.087], [8.16, 10.634, 23.614], [4.628, 7.18, 14.814], [2.156, 1.152, 17.427], [6.377, 6.46, 21.032], [9.914, 1.544, 23.133], [4.662, 1.503, 25.086], [2.908, 4.272, 23.329], [4.635, 5.495, 21.544], [1.24, 0.459, 21.46], [4.662, 10.633, 23.615], [5.42, 2.091, 15.428], [1.159, 3.943, 25.147], [0.654, 1.767, 16.276], [3.458, 5.937, 13.726], [6.411, 6.795, 23.137], [2.91, 8.049, 24.718], [1.466, 9.71, 17.854], [2.91, 2.796, 24.714], [4.565, 9.541, 19.779], [9.911, 2.798, 24.715], [1.174, 5.944, 21.391], [1.11, 9.799, 19.804], [1.156, 9.196, 25.141], [1.161, 5.383, 23.621], [8.389, 9.535, 19.788], [7.828, 7.873, 20.697], [2.913, 1.549, 23.126], [6.609, 5.709, 19.18], [3.092, 6.68, 20.95], [4.656, 3.943, 25.142], [3.004, 1.853, 21.031], [4.436, 0.537, 14.766], [9.914, 4.268, 23.328], [8.154, 1.506, 25.084], [9.854, 0.384, 19.271], [1.167, 6.755, 25.09], [1.16, 10.635, 23.613], [4.86, 8.544, 18.106], [2.915, 6.799, 23.134], [2.909, 9.523, 23.332], [9.91, 6.795, 23.137], [8.163, 6.755, 25.092], [4.635, 0.252, 21.512], [8.089, 4.258, 18.834], [6.409, 1.545, 23.128], [4.662, 9.192, 25.14], [6.412, 8.047, 24.719], [8.681, 8.31, 17.956], [8.113, 5.5, 21.598], [9.911, 8.051, 24.716], [2.936, 5.927, 19.155], [4.764, 2.635, 20.616], [6.409, 2.798, 24.712], [8.163, 5.385, 23.619], [4.661, 6.752, 25.096], [9.672, 5.465, 19.544], [10.22, 8.53, 20.398], [7.096, 2.606, 14.104], [4.224, 0.123, 11.155], [7.919, 0.655, 15.173], [0.616, 6.735, 17.725], [8.704, 5.717, 14.548], [3.615, 0.404, 16.512], [9.897, 7.519, 15.558], [8.569, 5.871, 17.046], [0.304, 5.273, 14.013], [1.185, 4.526, 18.906], [3.002, 3.672, 14.98], [8.96, 1.866, 16.744], [6.535, 7.122, 17.435], [2.645, 8.484, 20.045], [3.361, 3.72, 12.337], [2.294, 10.252, 12.049], [6.741, 7.258, 15.146], [2.965, 0.58, 19.424], [7.35, 9.319, 14.14], [2.793, 3.041, 17.828], [7.076, 3.335, 17.428], [9.874, 2.037, 20.802], [2.704, 7.682, 17.659], [2.864, 0.871, 13.738], [1.323, 7.206, 14.108], [3.075, 8.097, 12.557], [7.726, 2.864, 20.352], [0.782, 3.096, 14.476], [4.95, 7.914, 20.835], [4.683, 3.726, 16.699]]}, "run_times": ["melt and quench of 2 cells with the learned potential PET-MAD, 64 runs (174 atoms): 2,160 to 6,438 s each on 4 vCPUs (AMD EPYC, Intel Xeon).", "r²SCAN relaxation in VASP, 128 runs (174 atoms): 1,332 to 7,507 s each on 16 vCPUs (AMD EPYC, Intel Xeon).", "HSE06 single point in VASP, 4 runs (174 atoms): 1,498 to 1,744 s each on 16 vCPUs (AMD EPYC)."]}